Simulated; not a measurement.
{"formula": "Lu2Ni21B6", "space_group": "Fm-3m", "property": "Bader charges", "method": {"name": "r²SCAN, with Bader's analysis of the density", "program": "our DFT code", "known_error": "In our tests on over 100 crystals, our DFT code's and VASP's mean charges of an element differed by 0.01 e in the median, and by about 0.3 e at most, in perchlorates, where our DFT code's match a calculation with all the electrons."}, "notes": ["Sites are numbered by element in the order of the structure's list, and are given only where an element's atoms differ by 0.05 e or more.", "A Bader charge is not an oxidation state: in a salt it's usually smaller, and in an alloy it also counts how the atoms share the space.", "Our own script averages the atoms' charges, and gives any maximum of the density on a bond between two like atoms of a non-metal or metalloid to those atoms.", "Electrons between the atoms, as in an electride, count as an atom's unless the density has a maximum there."], "caution": "The crystal's structure or ground state is in some doubt; see the notes after the results.", "structure": {"cell": {"a": 10.539}, "sites": [["Lu", "8c", 0.25, 0.25, 0.25], ["Ni", "4a", 0, 0, 0], ["Ni", "32f", 0.3873, 0.3873, 0.3873], ["Ni", "48h", 0, 0.1686, 0.1686], ["B", "24e", 0.2706, 0, 0]], "relaxed_in": "r²SCAN", "starting_structure": "a calculated one from the Materials Project"}, "values": {"mean_charges_e": {"Lu": 1.54, "Ni": -0.06, "B": -0.3}, "charges_of_unlike_sites_e": {"Ni1": 0.16, "Ni2": -0.04, "Ni3": -0.09}, "mean_basin_volumes_Å3": {"Lu": 12.3, "Ni": 10.7, "B": 7.3}}, "ground_state": {"method": "r²SCAN", "program": "our DFT code", "energy_above_hull_meV_per_atom": 0, "magnetic_order": "ferromagnetic"}, "notes_on_the_results": {"notes": ["The remaining notes are on the crystal's structure and ground state.", "DFT often gives a metal weak moments that the real one lacks, so this one's may not be real."]}, "run_times": {"this_property": ["Our DFT code, r²SCAN single point with Bader charges (29 atoms, 8×8×8 k-mesh, spin-polarised): 3.5 min on 16 vCPUs (Intel Xeon)."]}}